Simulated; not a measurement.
{"title": "The binding of Mg–C pairs in Ru", "host": {"structure": "hexagonal close-packed", "space_group": "P6_3/mmc (194)", "sites_in_the_supercell": 96, "its_shortest_side_Å": 10.8}, "method": "Plane-wave PAW DFT in VASP 6.6.1, at 0 K and with no zero-point energy, in one periodic supercell of the ideal crystal. The learned potential PET-MAD proposed starts, and r²SCAN relaxed them. PBEsol and RPBE are single points on those structures, scaled to each one's own volume, and might themselves prefer others. All three share r²SCAN's corrections for a denser k-mesh and for elastic images. Relaxations were at a fixed lattice, at 420 eV on a 3×3×2 shifted mesh. The pairs' began shaken, and any symmetry that they nearly ended with was then made exact. The guests' values are from final single points at 500 eV, on a 4×4×4 shifted mesh, with Gaussian smearing of 0.2 eV extrapolated to none. The denser mesh is 6×6×6 shifted, with r²SCAN's density held, so VASP warns of its stress and forces, which aren't used. The ratios of the host's axes are r²SCAN's in our DFT code, another code. The potential relaxed 35 placings of the pair, and r²SCAN 3 of those: the nearest few, and the potential's lowest. So a lower form, or a bound one further apart, can have been missed. Sites are compared without the correction for images, with a replaced atom going to the bulk. No run with a guest had spin.", "definitions": "A binding energy is the total energy of the two lone guests' cells, less that of the pair's cell and the perfect one, so it's positive where they attract. It's corrected for each cell's elastic energy with its periodic images, by point dipoles in an anisotropic continuum, from r²SCAN's stresses and stiffness in all three methods. Each guest is on the site that r²SCAN found lowest for it alone, of those listed as tried, and may shift in a pair. Only the lowest place of each sort is given, and another, such as a second kind of void, can lie within 0.03 eV. The host lacks only the atoms that the guests replace. No further vacancy, antisite or third guest takes part, and nothing precipitates, though any of those may lie far lower. Spins are collinear, with no spin–orbit coupling. A relaxation volume is that by which the free crystal would swell, and a moment is that in the atom's own sphere. A guest's neighbours are the host's atoms up to 0.35 Å beyond its nearest. A lone guest's offset of under 0.1 Å from its site may only be left from a shaken start.", "lab_check": "Pairs of a substitutional and an interstitial guest missed our mark against measurements. For O with Ti, V and Ta in Nb, r²SCAN binds too weakly by 0.19, 0.14 and 0.24 eV (27, 25 and 80%), so its mean error is 37% of their mean binding, where the mark was 30%. The signs and the order are right. Those measurements (Lauf and Altstetter, Acta Metall. 27, 1979) rest on a model of trapping in alloys of a few per cent. No other host, and no interstitial but O, was checked.", "known_errors": "The cell's size is probably the largest error. Going from 108 to 256 atoms moved r²SCAN's binding energy of the closest pair by 0.004 eV (2%) for Al–Al in Cu and 0.005 (10%) for Cu–Cu in Al, but by 0.08 (48%) for Ti–O in Al, whose greatest fell by 0.06 (60%). So one of under about 0.1 eV may be the cell's, even where the methods agree. Relaxing at the coarser settings can leave 0.02 eV, which is 20% of a weak binding of 0.1 eV. In five cases, denser meshes moved r²SCAN's by up to 0.024 eV (at most 14% of a case's largest), and the other two methods', with the shared correction, by up to 0.04 (at most 42%). In two, a higher cutoff with harder datasets moved them by up to 0.008 eV (5%). Those tests moved a lone guest's relaxation volume by up to 1.3 Å³ (20%). A harder search with the same potential, from another seed, found no lower pair in 6 of 6 cases. All these tests were in Al or Cu, but for one of the self-consistent mesh in Mo. Halving the smearing moves a binding energy by 0.005 eV on average (5% of a weak one), and by up to 0.025. No second code has repeated these values.", "host's_volume_per_atom_Å³": {"r²SCAN": 13.56, "PBEsol": 13.33, "RPBE": 13.97}, "lone_guests_in_r²SCAN": {"Mg": {"site": "in place of Ru", "neighbours_Å": "6 Ru at 2.69, 6 Ru at 2.74", "off_its_site_Å": 0.0, "Bader_charge": 1.54, "relaxation_volume_Å³": 2.3, "principal_elastic_dipoles_eV": [3.5, 3.5, 8.2]}, "C": {"site": "between the sites", "other_sites_tried_eV_above_it": {"off-centre in a vacancy of Ru": 1.87}, "neighbours_Å": "6 Ru at 2.00", "Bader_charge": -0.84, "relaxation_volume_Å³": 8.0, "principal_elastic_dipoles_eV": [16.3, 16.3, 17.9]}}, "pairs": [{"distance_Å": 2.11, "binding_energy_eV": {"r²SCAN": 0.378, "PBEsol": 0.321, "RPBE": 0.289}, "of_which_the_corrections_eV": {"for_images": 0.009, "to_the_densest_mesh": -0.036}, "r²SCAN": {"shared_neighbours": 4, "change_in_relaxation_volume_Å³": -0.8, "host's_largest_move_Å": 0.13, "Mg": {"neighbours_Å": "1 Ru at 2.59, 2 Ru at 2.66, 2 Ru at 2.68, 1 Ru at 2.70, 2 Ru at 2.77, 2 Ru at 2.81, 2 Ru at 2.89", "off_its_site_Å": 0.14, "Bader_charge": 1.55}, "C": {"neighbours_Å": "1 Ru at 1.95, 2 Ru at 1.98, 2 Ru at 2.00", "Bader_charge": -0.95}}}, {"distance_Å": 3.29, "binding_energy_eV": {"r²SCAN": 0.247, "PBEsol": 0.242, "RPBE": 0.22}, "of_which_the_corrections_eV": {"for_images": 0.012, "to_the_densest_mesh": -0.036}, "r²SCAN": {"shared_neighbours": 3, "change_in_relaxation_volume_Å³": -0.3, "host's_largest_move_Å": 0.12, "Mg": {"neighbours_Å": "1 Ru at 2.67, 2 Ru at 2.68, 3 Ru at 2.70, 2 Ru at 2.73, 4 Ru at 2.75", "off_its_site_Å": 0.02, "Bader_charge": 1.54}, "C": {"neighbours_Å": "3 Ru at 1.99, 1 Ru at 2.00, 2 Ru at 2.01", "Bader_charge": -0.85}}}, {"distance_Å": 4.51, "binding_energy_eV": {"r²SCAN": 0.08, "PBEsol": 0.068, "RPBE": 0.058}, "of_which_the_corrections_eV": {"for_images": 0.013, "to_the_densest_mesh": -0.034}, "r²SCAN": {"shared_neighbours": 1, "change_in_relaxation_volume_Å³": -0.3, "host's_largest_move_Å": 0.12, "Mg": {"neighbours_Å": "1 Ru at 2.62, 2 Ru at 2.65, 1 Ru at 2.68, 4 Ru at 2.71, 2 Ru at 2.74, 2 Ru at 2.77", "off_its_site_Å": 0.06, "Bader_charge": 1.53}, "C": {"neighbours_Å": "1 Ru at 1.95, 2 Ru at 1.99, 2 Ru at 2.01, 1 Ru at 2.02", "Bader_charge": -0.82}}}], "greatest_binding_energy_of_these_eV": {"r²SCAN": 0.378, "PBEsol": 0.321, "RPBE": 0.289}, "the_methods'_agreement": {"the_closest_form": "attracts in r²SCAN, PBEsol and RPBE", "each_method's_lowest_form": "attracts in r²SCAN, PBEsol and RPBE", "methods_that_prefer_another_form_than_r²SCAN's_by_over_0.02_eV": "none"}, "pairing_constant": {"about": "The number of pairs over the product of the lone guests' numbers, all three counted per host atom, in a dilute solution at equilibrium. It's summed over the listed forms that bind, each by its number of orientations, and has no vibrational or magnetic entropy, so it's good only to an order of magnitude at best. It's less sure where a lone guest rattles on its site, as F does in Cu, whose 24 orientations could as well count as one. The guests may not move fast enough to reach it.", "log10_at_100_°C": {"r²SCAN": 5.9, "PBEsol": 5.1, "RPBE": 4.7}, "log10_at_400_°C": {"r²SCAN": 3.7, "PBEsol": 3.3, "RPBE": 3.1}}, "atoms_near_r²SCAN's_lowest_pair_Å": "Mg 0.00 0.00 0.00; C 0.00 -1.73 -1.20; Ru 0.00 -3.38 -2.25; Ru 1.44 -0.86 -2.25; Ru -1.44 -0.86 -2.25; Ru 1.43 -2.51 -0.04; Ru -1.43 -2.51 -0.04; Ru 0.00 1.48 2.13; Ru -1.38 2.27 -0.07; Ru 1.38 2.27 -0.07; Ru 1.37 -0.90 2.12; Ru -1.37 -0.90 2.12; Ru 0.00 1.48 -2.26; Ru 2.77 -0.10 -0.06; Ru -2.77 -0.10 -0.06; Ru 2.74 -3.27 -2.23; Ru -2.74 -3.27 -2.23; Ru 0.00 -4.84 -0.05", "doubts": ["Some of these results are doubtful; see the notes after them."], "notes_on_the_results": {"doubts": ["r²SCAN's binding energy is still +0.08 eV in the farthest form, so further shells, and the guests' periodic images, may matter too."]}, "run_times": ["a reference's energy against its size, by r²SCAN in VASP (2 atoms): 155 s on 32 vCPUs (AMD EPYC).", "a reference's energy against its size, by PBEsol in VASP (2 atoms): 89 s on 32 vCPUs (AMD EPYC).", "a reference's energy against its size, by RPBE in VASP (2 atoms): 108 s on 32 vCPUs (AMD EPYC).", "a relaxation by r²SCAN at the quick settings, in VASP, 10 runs (96 to 97 atoms): 1,445 to 8,037 s each on 32 vCPUs (AMD EPYC, Intel Xeon).", "the strained host, for its stiffness, by r²SCAN in VASP, 6 runs (2 atoms): 556 to 1,048 s each on 32 vCPUs (AMD EPYC).", "tests of the perfect cell for a distortion and a moment, by r²SCAN in VASP (96 atoms): 9,716 s on 32 vCPUs (AMD EPYC).", "a single point by r²SCAN at the final settings, and on a denser mesh with its density held, in VASP, 7 runs (96 to 97 atoms): 3,997 to 18,031 s each on 32 vCPUs (AMD EPYC, Intel Xeon).", "a search with the learned potential PET-MAD, 6 runs: 32 to 182 s each on 8 vCPUs (AMD EPYC, Intel Xeon).", "a single point by PBEsol at the final settings, in VASP, 6 runs (96 to 97 atoms): 826 to 3,189 s each on 32 vCPUs (AMD EPYC, Intel Xeon).", "a single point by RPBE at the final settings, in VASP, 6 runs (96 to 97 atoms): 623 to 3,334 s each on 32 vCPUs (AMD EPYC, Intel Xeon)."]}